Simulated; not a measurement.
{"formula": "AgGaTeSe", "space_group": "Cc", "property": "point defect", "of": {"defect": "Sr on Ag's site"}, "method": {"name": "r²SCAN+rVV10 supercell at one k-point, searched from several starting structures in PBEsol, corrected for its size, and set against HSE06's band edges", "program": "VASP 6.6.1, with our DFT code for the band edges and the permittivity, and pydefect 0.10.1 for the correction", "known_error": "Twenty donors' levels were 0.15 eV from measured ones on average, but the seven deeper than 0.1 eV were 0.4 off and the worst 1.4; formation energies were 0.5 eV off for Schottky and Frenkel pairs, nearly all in halides, and a like calculation of neutral oxygen vacancies was 0.8 eV off."}, "notes": ["Charges from +1 to −1 were calculated, in a supercell of 48 atoms whose images lie 11.2 Å apart. There, at one mean-value k-point, away from Γ, VASP relaxed 13 defect structures with PBEsol, and then, with r²SCAN+rVV10, the best at each charge that the defect held. A relaxation stops, often at its first step in the second functional, once it is predicted to gain under 4 meV more in the first or 8 meV in the second, and that gain is counted. One that runs out of steps may have up to 50 meV left. The size correction (after Kumagai and Oba) uses a static permittivity of 11.2 to 11.7 by axis.", "Only the nearest neighbours are listed, so longer bonds may be left out.", "The remaining notes are on the crystal's structure and ground state.", "r²SCAN+rVV10 puts Cu's and Ag's filled d levels too high, so such a compound's gap is typically 0.6 to 1.1 eV too narrow, and can close."], "structure": {"cell": {"a": 8.706, "b": 8.704, "c": 7.113, "beta": 126.12}, "sites": [["Ag", "4a", 0, 0.135, 0], ["Ga", "4a", 0.0229, 0.3848, 0.4991], ["Te", "4a", 0.152, 0.1351, 0.7505], ["Se", "4a", 0.1268, 0.3899, 0.2485]], "relaxed_in": "r²SCAN+rVV10", "starting_structure": "a calculated one from the Open Quantum Materials Database"}, "values": {"host_band_gap_eV": 1.29, "stable_charges": [1, 0], "transition_levels": [{"charges": "+1/0", "above_valence_band_eV": 1.28, "below_conduction_band_eV": 0.01, "kind": "shallow donor"}], "formation_energy_with_fermi_level_at_valence_band_top_eV": {"+1": 1.07, "0": 2.35, "-1": 3.68}, "formation_energy_with_fermi_level_in_mid_gap_eV": 1.72, "growth_for_these_energies": {"favours_the_defect": "most", "chemical_potentials_from_elements_at_0_K_eV": {"Sr": -4.46, "Ag": 0.0}, "in_equilibrium_with": ["the phases into which the crystal would decompose, in its place", "elemental Ag", "solid Ag₂Te from the Materials Project", "solid Ga₂Se₃ from the Materials Project", "solid AgGaTe₂ from the Materials Project", "solid SrGa₂Se₄ from the Materials Project"]}}, "ground_state": {"method": "r²SCAN+rVV10", "program": "our DFT code", "energy_above_hull_meV_per_atom": 12, "magnetic_order": "none"}, "notes_on_the_results": {"notes": ["Aligned by the mean electrostatic potential, HSE06's valence-band top lies 0.30 eV below r²SCAN+rVV10's, and its conduction-band bottom 0.24 eV above r²SCAN+rVV10's, whose gap is 0.75 eV with the supercell's settings. These values leave out spin–orbit coupling, which narrows the ground state's gap by 0.09 eV. Unless it is said below, a deep level stays put while those edges move, so its depth changes by that edge's shift.", "The level (+1/0) is shallow: no deeper state of its electron was found by a search that began in PBEsol, and a hydrogen-like model with a calculated band mass of 0.11 free-electron masses binds it by roughly 0.011 eV. No negative state was found to be stable in the gap (though the crossing (+1/−1) lies only 0.01 eV inside the conduction band).", "At a charge of +1, it has 2 Se at 2.90 Å, 2 Te at 3.08 to 3.33 Å and 1 Ga at 3.49 Å, where Ag had 2 Se at 2.64 Å and 2 Te at 2.77 Å, and lies 0.8 Å off the site.", "At a charge of −1 it or the atoms near it can rearrange, but the best such structure that was found misses being stable by 0.03 eV where it comes nearest: it has 2 Se at 2.88 to 2.97 Å and 4 Te at 3.11 to 3.58 Å, where Ag had 2 Se at 2.64 Å and 2 Te at 2.77 Å, and lies 1.3 Å off the site, and one Ga atom has moved 2.0 Å off its site.", "These energies put the crystal 12 meV per atom above its competing phases of other formulas, which is within the functional's error, so it is taken as level with them, which narrows the chemical potentials' range or fixes them."]}, "run_times": {"this_property": ["Our DFT code, r²SCAN single point, 2 runs (8 atoms): 15 s (48 k-points) and 31 s (180 k-points) on 4 vCPUs (AMD EPYC).", "Our DFT code, r²SCAN single point with band energies (8 atoms, 5×5×5 k-mesh, bands at 171 k-points): 18 s on 16 vCPUs (AMD EPYC).", "Our DFT code, r²SCAN single point with band energies, 2 runs (8 atoms): 15 s (80 k-points, bands at 4 k-points) and 20 s (5×5×5 k-mesh, bands at 5 k-points) on 4 vCPUs (AMD EPYC).", "Our DFT code, HSE06 single point with band energies (8 atoms, 75 k-points, bands at 1 k-point): 1.8 min on 16 vCPUs (AMD EPYC).", "Our DFT code, HSE06 single point (8 atoms, 75 k-points): 94 s on 16 vCPUs (AMD EPYC).", "Our DFT code, r²SCAN DFPT Γ-point phonons, permittivity and Born charges with their ground state (8 atoms, 5×5×5 k-mesh, 294-point k-mesh for the density and further k-points of its own for the field's response): 3.2 min on 16 vCPUs (AMD EPYC).", "pydefect, finite-size charge corrections, 15 runs: 2 to 3 s each on 4 vCPUs, summing to 33 s.", "Its runs, timed or not, include those on the perfect crystal, and any on an element, but not those behind its hull of competing phases."]}}